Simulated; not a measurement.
{"formula": "CaMgSe2", "space_group": "R-3m", "property": "point defect", "of": {"defect": "Ca on Mg's site"}, "method": {"name": "DD-RSH-CAM supercell at one k-point, with the atoms held where r²SCAN left them after a search in PBEsol, and corrected for its size", "program": "VASP 6.6.1, with our DFT code for the band gap and the permittivities, and pydefect 0.10.1 for the correction"}, "notes": ["Charges from +2 to −2 were calculated, in a supercell of 48 atoms whose images lie 10.7 Å apart. There, at one mean-value k-point, away from Γ, VASP relaxed 14 defect structures with PBEsol, and then, with r²SCAN, the best at each charge that the defect held. A relaxation stops, often at its first step in the second functional, once it is predicted to gain under 4 meV more in the first or 8 meV in the second, and that gain is counted. One that runs out of steps may have up to 50 meV left. The size correction (after Kumagai and Oba) uses a static permittivity of 13.6 to 13.7 by axis.", "An electron that might trap itself beside it wasn't sought. Only the nearest neighbours are listed, so longer bonds may be left out.", "The remaining notes are on the crystal's structure and ground state.", "The gap in r²SCAN is typically 20 to 30% too narrow, by our tests."], "values": {"host_band_gap_eV": 3.93, "stable_charges": [0], "transition_levels": []}, "structure": {"cell": {"a": 4.034, "c": 19.771}, "sites": [["Ca", "3a", 0, 0, 0], ["Mg", "3b", 0, 0, 0.5], ["Se", "6c", 0, 0, 0.2433]], "relaxed_in": "r²SCAN", "starting_structure": "a calculated one from the Alexandria database"}, "ground_state": {"method": "r²SCAN", "program": "our DFT code", "energy_above_hull_meV_per_atom": 27, "magnetic_order": "none"}, "notes_on_the_results": {"notes": ["VASP then ran DD-RSH-CAM on one of the defect's structures and on the perfect cell, with the atoms held. Those are the states that were stable in r²SCAN or might become so, and the hybrid hasn't tested any other charge. The valence-band top is the perfect cell's highest level, moved by r²SCAN's step from its k-point to the true top, and the gap of 3.9 eV is DD-RSH-CAM's by our DFT code. DD-RSH-CAM's share of exact exchange falls from 100% at short range to 18% at long range, which is the inverse of the crystal's electronic permittivity, and is half way between at 0.4 Å.", "The defect is neutral at every Fermi level, with no level found in the gap. No positive state was found to be stable in the gap. No negative state was found to be stable in the gap.", "Counting from the valence-band top, the study from r²SCAN's energies, in HSE06's gap of 3.4 eV, has no level in the gap.", "At a charge of 0, it has 6 Se at 2.88 Å, where Mg had 6 Se at 2.78 Å."], "on_the_method": {"known_error": "This sort of defect wasn't checked systematically, but donors' levels deeper than 0.1 eV were 0.4 eV from measured ones on average, and anion vacancies' 0.2 eV."}}, "run_times": {"this_property": ["Our DFT code, r²SCAN DFPT permittivity and Born charges with their ground state (4 atoms, 108 k-points, further k-points of its own for the field's response): 21 s on 4 vCPUs (AMD EPYC).", "Our DFT code, RPA@r²SCAN dielectric matrix at one q-point with its ground state (4 atoms, 4 k-points, 834 empty bands, 150 eV screening cutoff): 13 s on 4 vCPUs (Intel Xeon).", "Our DFT code, DD-RSH-CAM single point (4 atoms, 108 k-points): 17 s on 16 vCPUs (Intel Xeon).", "Our DFT code, r²SCAN single point (4 atoms, 108 k-points): 3 s on 4 vCPUs (Intel Xeon).", "Our DFT code, HSE06 single point (4 atoms, 108 k-points): 6 s on 16 vCPUs (Intel Xeon).", "Our DFT code, r²SCAN single point with band energies (4 atoms, 196 k-points, bands at 4 k-points): 4 s on 4 vCPUs (Intel Xeon).", "Our DFT code, r²SCAN DFPT Γ-point phonons, permittivity and Born charges with their ground state (4 atoms, 108 k-points, further k-points of its own for the field's response): 26 s on 4 vCPUs (AMD EPYC).", "pydefect, finite-size charge corrections, 12 runs: 1 to 3 s each on 4 vCPUs (AMD EPYC), summing to 25 s.", "Its runs, timed or not, include those on the perfect crystal, and the semilocal search for the defect's structures."]}}